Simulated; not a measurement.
{"formula": "Sr2AlGeP", "space_group": "P2_1/m", "property": "point defect", "of": {"defect": "B on Ge's site"}, "method": {"name": "DD-RSH-CAM supercell at one k-point, with the atoms held where r²SCAN+rVV10 left them after a search in PBEsol, and corrected for its size", "program": "VASP 6.6.1, with our DFT code for the band gap and the permittivities, and pydefect 0.10.1 for the correction", "known_error": "Four deep acceptors' levels were 0.4 to 1.2 eV deeper than measured."}, "notes": ["Charges from +1 to −1 were calculated, in a supercell of 50 atoms whose images lie 10.9 Å apart. There, at one mean-value k-point, away from Γ, VASP relaxed nine defect structures with PBEsol, and then, with r²SCAN+rVV10, the best at each charge that the defect held. A relaxation stops, often at its first step in the second functional, once it is predicted to gain under 4 meV more in the first or 8 meV in the second, and that gain is counted. One that runs out of steps may have up to 50 meV left. The size correction (after Kumagai and Oba) uses a static permittivity of 17 to 22 by axis.", "VASP then ran DD-RSH-CAM on four of the defect's structures and on the perfect cell, with the atoms held. Those are the states that were stable in r²SCAN or might become so, and the hybrid hasn't tested any other charge. The valence-band top is the perfect cell's highest level, moved by r²SCAN's step from its k-point to the true top, and the gap of 0.7 eV is DD-RSH-CAM's by our DFT code. DD-RSH-CAM's share of exact exchange falls from 100% at short range to 8% at long range, which is the inverse of the crystal's electronic permittivity, and is half way between at 0.4 Å.", "Only the nearest neighbours are listed, so longer bonds may be left out."], "caution": "The crystal's structure or ground state is in some doubt; see the notes after the results.", "values": {"host_band_gap_eV": 0.67, "stable_charges": [0, -1], "transition_levels": [{"charges": "0/-1", "above_valence_band_eV": 0.4, "below_conduction_band_eV": 0.27}]}, "structure": {"cell": {"a": 7.521, "b": 4.246, "c": 9.296, "beta": 107.16}, "sites": [["Sr", "2e", 0.176, 0.25, 0.4004], ["Sr", "2e", 0.2295, 0.25, 0.9625], ["Al", "2e", 0.5078, 0.25, 0.7311], ["Ge", "2e", 0.6812, 0.25, 0.3031], ["P", "2e", 0.8235, 0.25, 0.8238]], "relaxed_in": "r²SCAN+rVV10", "starting_structure": "a calculated one from the Alexandria database"}, "ground_state": {"method": "r²SCAN+rVV10", "program": "our DFT code", "energy_above_hull_meV_per_atom": 47, "magnetic_order": "none"}, "notes_on_the_results": {"notes": ["As the Fermi level rises through the gap, the defect's charge goes from 0 to −1. (0/−1) lies 0.40 eV above the valence-band top and 0.27 eV below the conduction-band bottom. No positive state was found to be stable in the gap (though the crossing (+1/0) lies only 0.11 eV inside the valence band).", "Counting from the valence-band top, the study from r²SCAN+rVV10's energies, in HSE06's gap of 0.7 eV, has (0/−1) at 0.38 eV. That puts (0/−1) 0.30 eV below HSE06's conduction-band bottom.", "At a charge of −1, it has 2 Al at 2.14 Å and 5 Sr at 3.20 to 3.58 Å, where Ge had 2 Al at 2.52 Å and 5 Sr at 3.39 to 3.56 Å. At a charge of 0, with one unpaired electron and 65% of the atoms' spin on one B, it has 2 Al at 2.13 Å and 4 Sr at 3.55 to 3.60 Å, where Ge had 2 Al at 2.52 Å and 5 Sr at 3.39 to 3.56 Å (of which 1 Sr is now 4.36 Å away), and lies 0.5 Å off the site.", "The remaining notes are on the crystal's structure and ground state.", "In r²SCAN+rVV10, a gap as narrow as this crystal's is often half the real one, or less."]}, "run_times": {"this_property": ["Our DFT code, r²SCAN DFPT permittivity and Born charges with their ground state (10 atoms, 84 k-points, 360-point k-mesh for the density and further k-points of its own for the field's response): 1.8 min on 16 vCPUs (AMD EPYC).", "Our DFT code, RPA@r²SCAN dielectric matrix at one q-point with its ground state (10 atoms, 2 k-points, 1,183 empty bands, 150 eV screening cutoff): 32 s on 16 vCPUs (Intel Xeon).", "Our DFT code, DD-RSH-CAM single point (10 atoms, 48 k-points): 79 s on 16 vCPUs (Intel Xeon).", "Our DFT code, DD-RSH-CAM's screened stand-in single point with band energies (10 atoms, 48 k-points, bands at 4 k-points): 5.2 min on 16 vCPUs (Intel Xeon).", "Our DFT code, r²SCAN single point, 2 runs (10 atoms): 9 s (36 k-points) and 24 s (144 k-points) on 4 vCPUs (AMD EPYC).", "Our DFT code, r²SCAN single point with band energies (10 atoms, 84 k-points, bands at 142 k-points): 16 s on 16 vCPUs (AMD EPYC).", "Our DFT code, r²SCAN single point with band energies, 3 runs (10 atoms, 84 k-points): from 18 s to 19 s (both of those: bands at 30 k-points) on 4 vCPUs (AMD EPYC), summing to 55 s.", "Our DFT code, HSE06 single point with band energies (10 atoms, 48 k-points, bands at 4 k-points): 1.9 min on 16 vCPUs (Intel Xeon).", "Our DFT code, r²SCAN single point with band energies (10 atoms, 72 k-points, bands at 4 k-points): 12 s on 4 vCPUs (Intel Xeon).", "Our DFT code, r²SCAN DFPT Γ-point phonons, permittivity and Born charges with their ground state (10 atoms, 84 k-points, 360-point k-mesh for the density and further k-points of its own for the field's response): 4.4 min on 16 vCPUs (Intel Xeon).", "pydefect, finite-size charge corrections, 18 runs: 2 to 4 s each on 4 vCPUs, summing to 46 s.", "Its runs, timed or not, include those on the perfect crystal, and the semilocal search for the defect's structures."]}}